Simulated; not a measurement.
{"formula": "Zn3Ta2O8", "space_group": "C2/c", "property": "effective masses", "method": {"name": "r²SCAN without spin–orbit coupling or phonons, as the bare bands' conductivity masses, averaged over each edge's carriers at 300 K", "program": "The DFT code and BoltzTraP2 26.3.1"}, "notes": ["A carrier's mass is the harmonic mean over directions.", "The distance to the next band is the least at one k-point, among the states within 0.1 eV of the edge.", "Coordinates of k are in the reciprocal axes of the conventional cell.", "The remaining notes are on the crystal's structure and ground state.", "In a wide-gap oxide of Ti, V, Nb, Ta, Mo or W, the gap in r²SCAN is typically 0 to 15% below the measured edge of absorption, by our tests."], "caution": "Some of these results are doubtful; see the notes after them.", "values": {"electron_mass_mₑ": 0.85, "electron_masses_by_direction_mₑ": {"at 18° from the normal to the bc plane": 0.54, "along b": 0.88, "at 18° from c": 1.8}, "electron_density_of_states_mass_mₑ": 0.88, "effective_density_of_conduction_states_at_300_K_per_cm3": 2.1e+19, "conduction_bottom_at": "Γ", "distance_to_the_next_conduction_band_eV": 0.08, "hole_mass_mₑ": 5.1, "hole_masses_by_direction_mₑ": {"along b": 3.2, "at 7° from a": 4.7, "at 7° from the normal to the ab plane": 15}, "hole_density_of_states_mass_mₑ": 11, "effective_density_of_valence_states_at_300_K_per_cm3": 9.5e+20, "valence_top_at": "near k = (0.03, 0.34, −0.08)", "distance_to_the_next_valence_band_eV": 0.0}, "structure": {"cell": {"a": 8.865, "b": 8.411, "c": 9.504, "beta": 116.09}, "sites": [["Zn", "4e", 0, 0.2378, 0.25], ["Zn", "8f", 0.1579, 0.4778, 0.9954], ["Ta", "8f", 0.0813, 0.1424, 0.6272], ["O", "8f", 0.0401, 0.1014, 0.1045], ["O", "8f", 0.0547, 0.3639, 0.5905], ["O", "8f", 0.15, 0.1345, 0.8552], ["O", "8f", 0.1968, 0.3767, 0.3548]], "relaxed_in": "r²SCAN", "starting_structure": "a calculated one from the Materials Project"}, "ground_state": {"method": "r²SCAN", "program": "dft", "energy_above_hull_meV_per_atom": 0, "magnetic_order": "none"}, "notes_on_the_results": {"notes": ["The valence band comes within 0.02 eV of its top at Γ too."], "on_the_method": {"known_error": "We have no test on bands as narrow as its holes', whose masses depend strongly on the functional, and whose real carriers often hop as small polarons, while in our tests the electrons' masses of 12 semiconductors were 8% off HSE06's."}}, "run_times": {"this_property": ["r²SCAN single point with band energies, 5 runs (26 atoms, 32 k-points): from 20 s (bands at 54 k-points) to 95 s (bands at 320 k-points) on 16 vCPUs, summing to 4.7 min.", "r²SCAN single point with band energies, 2 runs (26 atoms, 32 k-points): 22 s (bands at 1 k-point) and 25 s (bands at 7 k-points) on 4 vCPUs (Intel Xeon).", "BoltzTraP2, band interpolation and Boltzmann transport (26 atoms, 10 bands, 580 irreducible k-points): 29 s on 4 vCPUs (AMD EPYC).", "Together these used 81 vCPU-minutes."]}}